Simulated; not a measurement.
{"formula": "Ta2Ru5GaB2", "space_group": "P4/mbm", "property": "electric field gradients and quadrupole couplings", "method": {"name": "r²SCAN", "program": "dft", "known_error": "In our tests on 74 crystals, 83 quadrupole couplings of various elements lay typically 10% from the measured ones, and within 25% four times in five, though small ones can be far off."}, "notes": ["The gradients are for atoms at rest. Vzz is the tensor's principal value of largest size. A coupling is the size of eQVzz/h, for the isotope's tabulated quadrupole moment Q (Stone, IAEA, INDC(NDS)-0833, 2021). A site's number counts its element's sites in the structure's order.", "Spin–orbit coupling is left out, which can move the gradients at and beside Ta. In our tests it moved some heavy elements' by next to nothing, and Bi's in Bi₂Se₃ by over half."], "caution": "Some of these results are doubtful; see the notes after them.", "values": {"sites": {"Ta": {"Vzz_1e21_V_per_m2": 12.6, "asymmetry": 0.29, "isotope": "181Ta", "quadrupole_coupling_size_MHz": 966, "highest_NQR_line_MHz": 205}, "Ru1": {"Vzz_1e21_V_per_m2": 6.11, "asymmetry": 0.36, "isotope": "101Ru", "quadrupole_coupling_size_MHz": 67.9, "highest_NQR_line_MHz": 19.9}, "Ru2": {"Vzz_1e21_V_per_m2": 2.82, "asymmetry": 0.94, "isotope": "101Ru", "quadrupole_coupling_size_MHz": 31.4, "highest_NQR_line_MHz": 8.39}, "Ga": {"Vzz_1e21_V_per_m2": 2.71, "asymmetry": 0.0, "Vzz_axis": "along c", "isotope": "69Ga", "quadrupole_coupling_size_MHz": 11.2, "highest_NQR_line_MHz": 5.6}, "B": {"Vzz_1e21_V_per_m2": 0.24, "asymmetry": 0.53, "isotope": "11B", "quadrupole_coupling_size_MHz": 0.233, "highest_NQR_line_MHz": 0.122}}}, "structure": {"cell": {"a": 9.223, "c": 2.991}, "sites": [["Ta", "4g", 0.1765, 0.6765, 0], ["Ru", "2c", 0, 0.5, 0.5], ["Ru", "8j", 0.0698, 0.2149, 0.5], ["Ga", "2a", 0, 0, 0], ["B", "4g", 0.3749, 0.8749, 0]], "relaxed_in": "r²SCAN", "starting_structure": "a calculated one from the Alexandria database"}, "ground_state": {"method": "r²SCAN", "program": "dft", "energy_above_hull_meV_per_atom": 0, "magnetic_order": "none"}, "notes_on_the_results": {"notes": ["By Löwdin's projections, Ga's p orbital along the axis of Vzz holds 0.72 electrons, and the two across it 0.86 each on average. These counts move charge from anions to cations, so they compare only between sites with like neighbours, and to about 0.03 electron. In our tests an imbalance of under 0.2 electron followed the gradient poorly.", "At Ta, Ru1, Ru2 and B, a coarser mesh of k-points may change the gradient by up to a quarter, or by 0.04 × 10²¹ V/m² where it is small.", "Where the asymmetry is near 1, Vzz's sign and axis say little."]}, "run_times": {"this_property": ["r²SCAN single point with electric field gradients, 2 runs (20 atoms): 22 s (700 k-points) and 26 s (352 k-points) on 16 vCPUs (Intel Xeon).", "r²SCAN single point (20 atoms, 352 k-points): 12 s on 16 vCPUs (AMD EPYC).", "Together these used 16 vCPU-minutes."]}}